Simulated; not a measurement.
{"formula": "GdOs2Al2B", "space_group": "P4/mmm", "property": "plasma frequency and Fermi velocity", "method": {"name": "r²SCAN", "program": "The DFT code and BoltzTraP2 26.3.1", "known_error": "In our tests on 28 metals, its plasma frequencies missed the measured ones by 13% in the median and were mostly too high, most of all in the magnets Fe and FeSn, at 1.7 and 2.6 times the measured."}, "notes": ["BoltzTraP2 interpolated the bands from 486 irreducible k-points. The sums over the Fermi surface are at 300 K, without spin–orbit coupling. The plasma frequency is Drude's, unscreened. All electrons are taken to have one mean free path λ, which isn't calculated. Correlations that make electrons heavier are left out.", "These are the figures of the magnetic order that is given, and can change much with that order.", "The remaining notes are on the crystal's structure and ground state.", "r²SCAN can choose the wrong magnetic order in a metal."], "values": {"plasma_frequency_eV": 3.52, "rms_fermi_velocity_1e5_m_per_s": 4.72, "resistivity_times_mean_free_path_1e-16_ohm_m2": 20.0, "lowest_plasma_frequency_eV": 3.32, "highest_plasma_frequency_eV": 3.89, "resistivity_times_mean_free_path_along_best_axis_1e-16_ohm_m2": 18.9, "resistivity_times_mean_free_path_along_worst_axis_1e-16_ohm_m2": 20.6, "spin_polarisation_of_current_percent": 16}, "structure": {"cell": {"a": 4.2, "c": 5.475}, "sites": [["Gd", "1a", 0, 0, 0], ["Os", "2e", 0, 0.5, 0.5], ["Al", "2h", 0.5, 0.5, 0.2379], ["B", "1b", 0, 0, 0.5]], "relaxed_in": "r²SCAN", "starting_structure": "a calculated one, made by putting other elements into a structure from the Materials Project or the Crystallography Open Database and relaxing it with the learned potential PET-OMat"}, "ground_state": {"method": "r²SCAN", "program": "dft", "energy_above_hull_meV_per_atom": 15, "magnetic_order": "ferromagnetic"}, "notes_on_the_results": {"notes": ["The plasma frequency is 3.32 eV in the ab plane and 3.89 along c, with a root mean square of 3.52.", "The resistivity times λ is 20.6 × 10⁻¹⁶ Ω m² in the ab plane and 18.9 along c, with a harmonic mean of 20.0.", "The mean plasma frequency is 2.68 eV for the majority spin and 2.28 eV for the minority spin, which add in squares. In these sums the two spins have 0.19 and 0.15 states per eV and atom, with root-mean-square velocities of 4.77 and 4.66 × 10⁵ m/s. With one relaxation time, the current's spin polarisation is 16%, in favour of the majority spin."]}, "run_times": {"this_property": ["r²SCAN single point with band energies (6 atoms, 864 k-points, bands at 90 k-points, spin-polarised): 16 s on 4 vCPUs (AMD EPYC).", "r²SCAN single point with band energies, 4 runs (6 atoms, 864 k-points, spin-polarised): from 6 s (bands at 205 k-points) to 12 s (bands at 486 k-points) on 16 vCPUs (AMD EPYC), summing to 32 s.", "BoltzTraP2, band interpolation and Boltzmann transport, 3 runs (6 atoms, 5 bands): from 6 s (90 irreducible k-points) to 8 s (486 irreducible k-points) on 4 vCPUs (AMD EPYC), summing to 20 s.", "Together these used 11 vCPU-minutes."]}}